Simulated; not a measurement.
{"material": "amorphous Ni₆₀Fe₁₃B₁₂Si₁₀Cr₅", "nominal_atomic_percent": {"B": 12.0, "Cr": 5.0, "Fe": 13.0, "Ni": 60.0, "Si": 10.0}, "how_its_cells_were_made": "The learned potential PET-OMat-S 1.0 cooled 6 melts of about 100 atoms (starting temperature 2600 to 3000 K) at 71 to 83 K/ps, with its pressure corrected to DFT's, to 45% of their starting temperature, and then to 300 K in a few ps. VASP, in r²SCAN at one k-point, with collinear spin from a ferromagnetic start, then relaxed each glass's atoms and volume at 0 K. So fast a quench leaves more disorder than a real glass has, and the composition may really crystallise or unmix.", "cell": "Number 3 of 6. One cell's values scatter about the glass's.", "atoms_in_the_cell": {"B": 12, "Cr": 5, "Fe": 13, "Ni": 60, "Si": 10}, "structure": {"method": "A learned potential's quench, relaxed in r²SCAN by VASP.", "cubic_cell_side_angstrom": 10.128, "positions_angstrom": {"B": [[1.73, 1.98, 4.57], [2.37, 1.29, 1.31], [0.28, 3.84, 1.42], [2.83, 1.13, 7.53], [8.11, 5.81, 5.16], [9.53, 0.19, 0.05], [10.07, 3.45, 6.84], [3.34, 3.64, 9.62], [0.63, 6.64, 4.29], [7.47, 3.59, 9.94], [8.15, 8.35, 7.35], [4.5, 4.91, 3.85]], "Cr": [[9.79, 8.65, 8.88], [3.53, 1.28, 3.21], [4.57, 4.62, 1.66], [9.93, 8.39, 1.26], [7.73, 0.18, 8.46]], "Fe": [[1.82, 9.82, 5.05], [4.37, 2.49, 7.84], [9.83, 0.62, 4.45], [8.55, 1.67, 6.59], [1.23, 7.14, 9.41], [0.26, 0.98, 8.47], [8.99, 7.67, 5.45], [2.58, 5.73, 5.09], [8.03, 4.06, 3.85], [6.44, 5.49, 2.75], [0.81, 4.52, 3.42], [1.92, 9.38, 7.76], [1.94, 3.7, 5.98]], "Ni": [[9.06, 6.2, 3.36], [5.33, 3.98, 9.56], [1.17, 2.11, 2.75], [0.67, 6.03, 1.59], [4.32, 4.02, 5.76], [5.93, 8.64, 7.5], [8.23, 1.82, 0.26], [7.17, 6.66, 6.75], [8.13, 4.18, 6.48], [7.7, 7.38, 1.7], [4.03, 9.88, 6.34], [5.92, 1.15, 9.98], [5.63, 0.67, 4.5], [3.88, 9.91, 1.12], [6.64, 3.23, 1.55], [9.8, 9.62, 6.61], [9.25, 3.12, 8.59], [7.72, 9.66, 0.86], [2.99, 3.56, 3.71], [8.58, 4.7, 1.25], [4.27, 10.08, 8.69], [2.81, 1.66, 9.55], [7.96, 9.51, 3.33], [7.57, 9.62, 5.79], [6.9, 2.74, 8.17], [5.42, 3.06, 3.64], [0.0, 8.51, 3.65], [4.69, 7.16, 1.26], [4.63, 6.9, 3.82], [4.33, 2.35, 1.21], [2.82, 5.72, 2.58], [0.54, 4.76, 9.72], [7.7, 1.73, 4.15], [6.25, 5.1, 5.06], [3.46, 1.84, 5.59], [7.72, 5.08, 8.74], [3.54, 4.76, 7.9], [2.98, 7.11, 7.72], [2.3, 7.79, 1.4], [1.07, 7.51, 6.2], [9.07, 2.67, 2.37], [5.85, 8.89, 2.46], [5.95, 0.92, 7.01], [5.14, 6.71, 8.87], [2.15, 7.69, 3.71], [7.45, 7.67, 9.14], [1.69, 9.87, 2.55], [1.55, 9.78, 0.09], [3.91, 9.24, 3.76], [1.59, 3.17, 8.25], [10.07, 5.32, 5.62], [9.93, 2.91, 4.89], [4.8, 6.53, 6.31], [6.49, 5.74, 0.48], [3.13, 5.67, 10.11], [9.41, 6.52, 7.77], [1.12, 1.51, 6.44], [2.26, 3.65, 1.19], [0.53, 2.06, 0.42], [7.05, 7.35, 4.12]], "Si": [[3.4, 8.18, 9.64], [6.15, 1.05, 2.23], [6.33, 2.73, 5.74], [1.33, 5.49, 7.56], [5.62, 8.6, 5.19], [9.08, 6.46, 10.11], [9.58, 0.53, 2.09], [5.78, 8.85, 10.12], [5.85, 4.79, 7.43], [3.23, 7.97, 5.65]]}}, "density": {"method": "The volume that VASP's r²SCAN gave after the learned potential's quench.", "known_error": "Against 31 measured amorphous metals it was 3% high on average, and its root-mean-square error in a change was 9%.", "g_per_cm3": 7.86}}